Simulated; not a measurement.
{"formula": "C7H8N2O3S", "space_group": "P-1", "property": "relaxed structure and formation energy", "method": {"name": "r²SCAN+rVV10", "program": "dft", "known_error": "On molecular and organic crystals with hydrogen in our tests, none with a Hubbard U, it put 14 formation energies 0.1 eV per atom below their measured enthalpies, and made volumes 5% too small, on average. Its competing phases and elements may have used any of our builds. Put on one zero, their energies agreed within 0.13 meV per atom in nine of ten, but about one magnetic run in fifty ended in another state."}, "notes": ["The hull is built from a list of measured and predicted phases of these elements, in the same method. Most of those were relaxed by a learned potential and then loosely by DFT, which in a few left the potential's cell as it was.", "The formation energy leaves out zero-point energy, which matters with so much hydrogen, and in our tests those of compounds rich in N–H bonds lay 0.06 to 0.19 eV per atom below their measured enthalpies.", "The cohesive energy is relative to free atoms, and not to free molecules.", "An organic compound can lie far above the hull and still keep, since its bonds change only over high barriers.", "The groups are judged by their atoms' distances, and leave out bonds to metals.", "A label such as C1 counts that element's sites, in the structure's order.", "The formation energy is relative to graphite, H₂ molecules, O₂ molecules, N₂ molecules and orthorhombic S₈.", "Our list of phases has no other structure of this formula, so none was compared.", "In a crystal of molecules, the gap in r²SCAN+rVV10 was typically 35 to 45% narrower than by G₀W₀ in our tests."], "structure": {"cell": {"a": 3.962, "b": 9.544, "c": 10.401, "alpha": 90.64, "beta": 93.66, "gamma": 91.54}, "sites": [["C", "2i", 0.0308, 0.2295, 0.4205], ["C", "2i", 0.1762, 0.8972, 0.628], ["C", "2i", 0.1885, 0.5767, 0.6948], ["C", "2i", 0.3158, 0.1975, 0.9661], ["C", "2i", 0.3633, 0.3513, 0.7817], ["C", "2i", 0.3594, 0.4441, 0.6855], ["C", "2i", 0.4787, 0.791, 0.2277], ["H", "2i", 0.0113, 0.9867, 0.6334], ["H", "2i", 0.1155, 0.2194, 0.5214], ["H", "2i", 0.1221, 0.2068, 0.1402], ["H", "2i", 0.2488, 0.249, 0.3642], ["H", "2i", 0.2927, 0.8812, 0.7244], ["H", "2i", 0.3218, 0.0462, 0.1012], ["H", "2i", 0.3735, 0.923, 0.5633], ["H", "2i", 0.4768, 0.4167, 0.5976], ["O", "2i", 0.0726, 0.6209, 0.7936], ["O", "2i", 0.1649, 0.6432, 0.5825], ["O", "2i", 0.3321, 0.8271, 0.3217], ["N", "2i", 0.2427, 0.1458, 0.0778], ["N", "2i", 0.4794, 0.1295, 0.8793], ["S", "2i", 0.1892, 0.3704, 0.9282]], "relaxed_in": "r²SCAN+rVV10", "before_relaxation": {"source": "a measured one from the Crystallography Open Database", "space_group": "P-1", "cell": {"a": 4.106, "b": 9.588, "c": 10.498, "alpha": 91.37, "beta": 94.03, "gamma": 90.54}, "sites": [["C", "2i", 0.0086, 0.2325, 0.4221], ["C", "2i", 0.1806, 0.8941, 0.6304], ["C", "2i", 0.1956, 0.5748, 0.6961], ["C", "2i", 0.3208, 0.1992, 0.9657], ["C", "2i", 0.3687, 0.3503, 0.7841], ["C", "2i", 0.3688, 0.4418, 0.689], ["C", "2i", 0.472, 0.7914, 0.2243], ["H", "2i", 0.0409, 0.9763, 0.624], ["H", "2i", 0.0833, 0.2171, 0.5123], ["H", "2i", 0.171, 0.205, 0.129], ["H", "2i", 0.2045, 0.245, 0.3735], ["H", "2i", 0.2523, 0.88, 0.7201], ["H", "2i", 0.3173, 0.072, 0.0983], ["H", "2i", 0.3717, 0.9083, 0.5811], ["H", "2i", 0.4834, 0.42, 0.6157], ["O", "2i", 0.0713, 0.6179, 0.7912], ["O", "2i", 0.1858, 0.6404, 0.5852], ["O", "2i", 0.3265, 0.8286, 0.3159], ["N", "2i", 0.2483, 0.1479, 0.0749], ["N", "2i", 0.4868, 0.1296, 0.8822], ["S", "2i", 0.1912, 0.37, 0.9279]]}}, "values": {"formation_energy_eV_per_atom": -0.336, "energy_above_hull_meV_per_atom": 206, "cohesive_energy_eV_per_atom": 4.81, "band_gap_eV": 2.53, "gap_is_direct": false, "least_direct_gap_eV": 2.77, "density_g_per_cm3": 1.69, "volume_Å3_per_atom": 9.34, "magnetic_order": "none", "covalent_groups_of_non_metals_per_formula_unit": {"C7H8N2O3S": 1}, "dimensions_of_bonding": 0, "is_polar": false, "nearest_neighbours_Å": {"H–N": 1.02, "C–H": 1.08, "C–O": 1.22, "C–N": 1.31, "C–C": 1.34, "C–S": 1.72}, "neighbours": {"C1": "2 H at 1.09 Å (109° apart), 1 O at 1.46 Å and 1 C at 1.51 Å (O–C–C 112°)", "C2": "3 H at 1.09 Å and 1 C at 1.51 Å", "C3": "2 O at 1.23 and 1.33 Å and 1 C at 1.46 Å", "C4": "2 N at 1.31 and 1.32 Å (124° apart) and 1 S at 1.78 Å", "C5": "2 C at 1.34 and 1.52 Å (123° apart) and 1 S at 1.72 Å", "C6": "1 H at 1.08 Å and 2 C at 1.34 and 1.46 Å (C–C–C 121°)", "C7": "1 O at 1.22 Å, 1 N at 1.37 Å and 1 C at 1.52 Å", "H1, H2, H4, H5, H7 and H8": "1 C at 1.08 to 1.09 Å", "H3": "1 N at 1.02 Å, facing 1 O at 1.97 Å (N–H···O 157°)", "H6": "1 N at 1.03 Å, facing 1 N at 1.88 Å (N–H···N 170°)", "O1 and O3": "1 C at 1.22 to 1.23 Å", "O2": "2 C at 1.33 and 1.46 Å (116° apart)", "N1": "2 H at 1.02 and 1.03 Å (122° apart) and 1 C at 1.31 Å", "N2": "2 C at 1.32 and 1.37 Å (112° apart)", "S": "2 C at 1.72 and 1.78 Å (88° apart)"}, "lowest_mixture_of_other_formulas": [{"formula": "(NH4)2SO4", "space_group": "Pna2_1", "share_of_atoms": 0.536, "formation_energy_eV_per_atom": -0.92, "structure_is_from": "the Materials Project"}, {"formula": "C", "share_of_atoms": 0.333}, {"formula": "(NH4)2S", "space_group": "Fm-3m", "share_of_atoms": 0.131, "formation_energy_eV_per_atom": -0.377, "structure_is_from": "OQMD"}], "energy_above_that_mixture_meV_per_atom": 206}, "measured": ["Measured at 110 K: a = 4.106 Å, b = 9.588 Å, c = 10.498 Å, α = 91.37°, β = 94.03° and γ = 90.54° (Ramazani et al., Zeitschrift für Kristallographie - New Crystal Structures 218, 33, 2003; COD 8100249). The relaxed volume is 4.8% smaller. In the measured cell, the relaxed fractional coordinates put every atom but H within 0.10 Å of its measured place, and every H within 0.26 Å. A measured place of H is often rough, above all where it was found with X-rays, which hardly see H and put it too near the atom that it is bonded to.", "Measured: volume 9.81 Å³/atom (110 K, diffraction).", "Measured: volume 9.94 Å³/atom (298 K, diffraction)."], "notes_on_the_results": {"notes": ["DFT reaches this structure both by itself and after a learned potential has taken the relaxation's first steps. No distortion of lower symmetry was looked for, except any that an order of spins or orbitals brings, so the crystal may be unstable against one.", "The strongest bonds, judged by their lengths, form separate C₇H₈O₃N₂S groups, and the shortest contact between those is H–N at 1.88 Å. Between atoms other than H it is N–N at 2.90 Å.", "No moments survive from a start with parallel spins.", "The band gap is indirect, from the zone-boundary point k = (0.5, −0.5, 0) to the zone-boundary point k = (0, 0.5, 0). The least direct gap lies at the zone-boundary point k = (0.5, 0, 0). Here k is in the reciprocal axes of the conventional cell."]}, "run_times": {"relaxation_and_ground_state": ["The learned potential PET-MAD, first guess at the structure, which DFT may not use (42 atoms): 32 s on 4 vCPUs (AMD EPYC).", "r²SCAN+rVV10 single point, 2 runs (42 atoms, 24 k-points, spin-polarised): 12 to 15 s each on 16 vCPUs (AMD EPYC).", "r²SCAN+rVV10 relaxation, 5 runs (42 atoms): from 10 s (16 k-points, 5 steps) to 28 s (16 k-points, 11 steps) on 16 vCPUs (AMD EPYC), summing to 87 s.", "r²SCAN+rVV10 single point with band energies, 2 runs (42 atoms, 24 k-points): 15 s (bands at 60 k-points) and 16 s (bands at 121 k-points) on 16 vCPUs (AMD EPYC).", "Together these used 41 vCPU-minutes."]}}